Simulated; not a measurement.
{"series": "Exchange of F in MF6 with SiH4, giving the hydride and SiH3–F, in the gas", "what_changes": "the central atom, M", "about": "These values are gathered from the members' own records, and the series may have further members that aren't given here. A pair of members is compared in the methods that have both. The methods disagree on it if two put it in opposite orders, each by more than any stated margin, and it's otherwise too close to tell if one is within that margin. Signs are counted likewise. A percentage is null where the mean size is within the margin. Agreement between methods doesn't show that they're right.", "quantities": [{"quantity": "the reaction's enthalpy at 298 K, in kJ/mol", "methods_and_checks": ["Single points, in Gaussian bases, on PBE0-D3(BJ) structures, with shared vibrational and spin–orbit terms. CCSD(T) is in a triple-zeta basis, with MP2's correction to quadruple zeta. A member may never have been made. The check that follows covers only the members that are marked as within it. On 30 measured exchange enthalpies (nearly all the mean, per ligand, of replacing all of a centre's halides, methyls or hydrides with HF or water), ωB97M-V is off by a mean of 5 kJ/mol (11%), and passes the marks that were set beforehand."], "members": [{"member": "MoF6", "ωB97M-V": -5.5, "PBE0-D3(BJ)": 2.8, "r²SCAN-D4": 20.9, "ωB97M(2)": 9.1, "CCSD(T)": -13.1}, {"member": "WF6", "ωB97M-V": 42.2, "PBE0-D3(BJ)": 45.6, "r²SCAN-D4": 57.3, "ωB97M(2)": 48.4, "CCSD(T)": 48.0}, {"member": "RuF6", "note": "By the learned potential, RuHF5 has a rearranged form, with 1 F–H bond formed and 1 Ru–H bond broken, that is about 272 kJ/mol lower. The values are for the intact form.", "ωB97M-V": -166.8, "PBE0-D3(BJ)": -141.4, "r²SCAN-D4": -102.9, "ωB97M(2)": -135.5, "CCSD(T)": -181.8}, {"member": "IrF6", "ωB97M-V": -135.5, "PBE0-D3(BJ)": -124.4, "r²SCAN-D4": -112.2, "ωB97M(2)": -127.9, "CCSD(T)": -141.2}], "agreement": {"margin": 4.0, "all methods": {"on_each_member's_sign": {"agree": 3, "disagree": 1}, "on_each_pair's_order": {"agree": 5, "disagree": 1}}, "PBE0-D3(BJ) against ωB97M-V": {"on_each_member's_sign": {"agree": 3, "disagree": 0, "too_close_to_tell": 1}, "on_each_pair's_order": {"agree": 6, "disagree": 0}, "mean_difference": 12.1, "mean_absolute_difference_as_percent_of_the_mean_size": 13.8, "mean_absolute_difference_in_changes_between_members_as_percent_of_their_mean_size": 9.1}, "r²SCAN-D4 against ωB97M-V": {"on_each_member's_sign": {"agree": 3, "disagree": 1}, "on_each_pair's_order": {"agree": 5, "disagree": 1}, "mean_difference": 32.2, "mean_absolute_difference_as_percent_of_the_mean_size": 36.8, "mean_absolute_difference_in_changes_between_members_as_percent_of_their_mean_size": 19.7}, "ωB97M(2) against ωB97M-V": {"on_each_member's_sign": {"agree": 3, "disagree": 1}, "on_each_pair's_order": {"agree": 6, "disagree": 0}, "mean_difference": 14.9, "mean_absolute_difference_as_percent_of_the_mean_size": 17.1, "mean_absolute_difference_in_changes_between_members_as_percent_of_their_mean_size": 10.9}, "CCSD(T) against ωB97M-V": {"on_each_member's_sign": {"agree": 4, "disagree": 0}, "on_each_pair's_order": {"agree": 6, "disagree": 0}, "mean_difference": -5.62, "mean_absolute_difference_as_percent_of_the_mean_size": 9.7, "mean_absolute_difference_in_changes_between_members_as_percent_of_their_mean_size": 8.5}}}, {"quantity": "the saddle point's enthalpy over the separate reactants at 298 K, in kJ/mol", "methods_and_checks": ["Single points, in Gaussian bases, on PBE0-D3(BJ) structures, with shared vibrational and spin–orbit terms. CCSD(T) is in a triple-zeta basis, with MP2's correction to quadruple zeta. A member may never have been made. The check that follows covers only the members that are marked as within it. A check on 9 measured activation energies (of β-hydride elimination from alkyls of B, Al and Ga, and of the decay of SiH4, Si2H6 and GeH4) missed its marks, as only 5 gave a saddle in PBE0. With ωB97M-V added for such saddles, 9 of the same cases give one, and ωB97M-V is off by a mean of 10 kJ/mol (6.3%), and most on Si2H6, whose saddle lies under its products. Its changes between like molecules are 83% off, and too few are clear for a verdict. Any complex of the two reactants isn't calculated here. Where a Lewis acid meets a base such as NH3 or H2O, the barrier from their complex can be higher by 100 kJ/mol or more."], "members": [{"member": "MoF6", "ωB97M-V": 92.3, "PBE0-D3(BJ)": 89.3, "r²SCAN-D4": 87.4, "ωB97M(2)": 99.9, "CCSD(T)": 93.3}, {"member": "WF6", "ωB97M-V": 109.2, "PBE0-D3(BJ)": 106.4, "r²SCAN-D4": 105.0, "ωB97M(2)": 112.0, "CCSD(T)": 117.9}], "agreement": {"margin": 4.0, "all methods": {"on_each_member's_sign": {"agree": 2, "disagree": 0}, "on_each_pair's_order": {"agree": 1, "disagree": 0}}, "PBE0-D3(BJ) against ωB97M-V": {"on_each_member's_sign": {"agree": 2, "disagree": 0}, "on_each_pair's_order": {"agree": 1, "disagree": 0}, "mean_difference": -2.9, "mean_absolute_difference_as_percent_of_the_mean_size": 2.9, "mean_absolute_difference_in_changes_between_members_as_percent_of_their_mean_size": 1.2}, "r²SCAN-D4 against ωB97M-V": {"on_each_member's_sign": {"agree": 2, "disagree": 0}, "on_each_pair's_order": {"agree": 1, "disagree": 0}, "mean_difference": -4.55, "mean_absolute_difference_as_percent_of_the_mean_size": 4.5, "mean_absolute_difference_in_changes_between_members_as_percent_of_their_mean_size": 4.1}, "ωB97M(2) against ωB97M-V": {"on_each_member's_sign": {"agree": 2, "disagree": 0}, "on_each_pair's_order": {"agree": 1, "disagree": 0}, "mean_difference": 5.2, "mean_absolute_difference_as_percent_of_the_mean_size": 5.2, "mean_absolute_difference_in_changes_between_members_as_percent_of_their_mean_size": 28.4}, "CCSD(T) against ωB97M-V": {"on_each_member's_sign": {"agree": 2, "disagree": 0}, "on_each_pair's_order": {"agree": 1, "disagree": 0}, "mean_difference": 4.85, "mean_absolute_difference_as_percent_of_the_mean_size": 4.8, "mean_absolute_difference_in_changes_between_members_as_percent_of_their_mean_size": 45.6}}}]}